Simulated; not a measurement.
{"what": "One He atom of 8 eV hits bare W(100), along the normal, as an ion from a plasma would", "aimed_at": "point 6 of an evenly scattered sequence", "series": "Other records change one of the energy, the projectile, the angle, the aim and the surface.", "method": "Born–Oppenheimer dynamics on r²SCAN forces from plane-wave PAW DFT in VASP, at a cutoff of 400 eV, with the PAW files W_sv_GW and He_GW, one k-point off Γ, Gaussian smearing of 0.2 eV and no dipole correction. Our script moved the atoms by velocity Verlet, with a varying time step. The slab was relaxed in r²SCAN, to forces of 0.04 eV/Å, and starts at rest, with no thermal or zero-point motion. The He arrives as a neutral atom with 8 eV far from the surface, and stands for an ion that has been neutralised on its way in. The atoms at the slab's back are on weak springs, with friction and a mass of at least 16 daltons, so that they take up the shock as a deep solid would. Atoms over 3.6 Å to the side of the first contact have a weaker friction, which takes up what would have spread sideways, unless the projectile has touched them or they're off their sites. Spin-polarised states are tried as atoms come loose, but only for H and for those with two or more unpaired electrons when free, and not always for fast ones, which can be taken out from 1 Å beyond a bond's length. If a trial's state is lower, and the atom or group that gains the moment is loose, that gets the difference back as motion, having been pulled back by too high a state. Otherwise the difference is lost. Whatever comes clear of the slab is taken out of the cell, and its energy is corrected for the rest of its way by calculating it and the slab apart. The run ends 60 fs after the last atom had 1 eV or was on its way out, or at a limit of time or steps. It goes on for up to 510 fs after the hardest collision while a halogen, or a projectile heavier than He, is driven in and most of the energy is potential, since it may then rebound. If a bond has changed, an atom other than H is over 2 Å from its place, or the slab has gained or lost an atom, it's then relaxed with its back held, which is a sudden quench.", "surface": "The slab was cut from the bulk crystal, with 7 atomic layers. The lowest 2 are held at the bulk's places. The cell is narrower than the usual one, in which the electrons converged too slowly. That should matter little, since He of this energy hardly moves W. For this impact it was thickened by 1.6 Å of its crystal. The cell is W₆₄, over 80 Å², and 11.1 Å thick. Here only 8 atoms count as its back, and the rest are free. In r²SCAN its top layer relaxed into the c(2×2) zigzag, with its atoms 0.28 Å to either side of their ideal places.", "known_errors": "This is one trajectory, and no yield or mean. The first collision changes smoothly with the aim and the energy, but what leaves and what damage stays can change wholly with a shift of a few tenths of an Å, as a real surface's vibrations would bring. The surface is undamaged, where one under a plasma is soon disordered. The electrons stay in their ground state, so an ion's neutralisation energy and any heating of the electrons are left out. Along the part of its path that lies no more than 1 Å outside the slab, Lindhard and Scharff's formula puts the projectile's loss to them at 0.2 eV (2% of its energy), which is only a rough guide for so slow an atom. The usual cells' sizes and frictions were tested with the learned potential NEP89 and a ZBL repulsion, on 780 impacts of Ar at 25 to 75 eV on 13 surfaces, against cells of about 800 to 1,500 atoms, which for the amorphous ones were wider but no deeper. The projectile's fate was the same in 97%, and the energy that it kept differed by a mean 0.4% of the impact's. Where either cell lost an atom off its top, both lost as many in about 70%. The counts of broken bonds differed by 28% of their mean. In r²SCAN this method passed our check against measured scattering and trapping of noble gases on Pt and W, which doesn't test damage or sputtering. For Xe of 4 to 14 eV on Pt(111), the 89 of 96 trajectories that left at the measured angles lost a mean 47% of their energy, against 53% measured at 800 K (Rettner, Barker and Bethune, Phys. Rev. Lett. 67, 2183 (1991), read off a later replot). Their mean error was 11% of the loss, and 34% of its larger changes, of which 94% had the right sign. That met the mark that we had set beforehand. Of He atoms of 8, 15 and 25 eV on W(100), in a narrower cell of 64 atoms with the c(2×2) reconstruction, 0 of 32, 4 of 32, 9 of 32 weren't reflected, which a thin slab and a short run overstate, against 1%, 6%, 20% measured (van Gorkum and Kornelsen, Radiat. Eff. 52, 25 (1980)). That met the mark that we had set beforehand.", "depths": "Depths count down from the host's top, which is the highest atom of its own elements in the slab at rest, outside any loose molecule, and are negative above that. Bonds are judged by distance.", "first_atoms_near_the_line_of_flight_in_r²SCAN": [{"atom": "W", "depth_Å": 0.0, "off_the_line_by_Å": 0.81, "bonded_to": "9 W", "its_shortest_bond_Å": 2.49, "Bader_charge_e": -0.11}, {"atom": "W", "depth_Å": 1.5, "off_the_line_by_Å": 1.67, "bonded_to": "13 W", "its_shortest_bond_Å": 2.49, "Bader_charge_e": 0.07}, {"atom": "W", "depth_Å": 3.1, "off_the_line_by_Å": 0.56, "bonded_to": "14 W", "its_shortest_bond_Å": 2.72, "Bader_charge_e": 0.02}, {"atom": "W", "depth_Å": 4.66, "off_the_line_by_Å": 1.71, "bonded_to": "14 W", "its_shortest_bond_Å": 2.72, "Bader_charge_e": 0.03}], "outcome_in_r²SCAN": "The He is reflected, and keeps 7.68 eV (96.0% of its energy). Nothing else leaves within 116 fs. No bond is left broken or new.", "the_trajectory_in_r²SCAN": {"fs": 116, "steps": 90, "the_projectile's_greatest_depth_Å": -0.89, "its_closest_approaches_Å": {"W": 1.32}, "what_came_clear": [{"what": "He", "through": "the top", "clear_after_fs": 53, "kinetic_energy_far_away_eV": 7.68, "degrees_from_the_normal": 58, "turned_by_degrees": 122, "cost_of_the_rest_of_its_way_when_taken_out_eV": -0.01}], "greatest_kinetic_energy_of_one_of_the_slab's_atoms_eV": {"W": {"in_the_trajectory": 0.28, "from_a_head-on_collision_of_two_free_atoms": 0.67}}, "where_the_energy_is_at_the_end_eV": {"the_motion_of_all_that_left": 7.68, "the_motion_of_all_that_stayed": 0.12, "potential_energy": 0.21, "taken_up_by_friction": 0.02, "lost_by_the_total's_error": -0.02}, "some_steps": {"columns": ["fs", "the projectile's depth, Å", "its kinetic energy, eV", "its nearest atom, Å", "the slab's kinetic energy, eV", "the potential energy, eV"], "rows": [[0.7, -3.42, 7.98, "W 3.52", 0.0, 0.02], [4.0, -2.77, 7.92, "W 2.89", 0.0, 0.08], [7.3, -2.12, 7.78, "W 2.27", 0.0, 0.23], [10.7, -1.47, 6.86, "W 1.68", 0.0, 1.14], [14.6, -0.94, 2.22, "W 1.32", 0.09, 5.77], [15.3, -0.91, 2.64, "W 1.35", 0.14, 5.29], [19.3, -0.95, 6.07, "W 1.89", 0.28, 1.68], [23.1, -1.1, 6.21, "W 2.26", 0.29, 1.54], [30.5, -1.59, 6.81, "W 2.01", 0.28, 0.96], [37.5, -2.22, 7.45, "W 2.35", 0.24, 0.35], [44.3, -2.89, 7.62, "W 3.25", 0.19, 0.23], [51.1, -3.56, 7.66, "W 3.78", 0.14, 0.22], [92.1, null, null, null, 0.12, 0.22]]}}, "the_hardest_collision": {"about": "The step with the greatest force on the projectile, before anything had left. Its potential energy counts from the slab at rest and the projectile far away, and is a single point in each method on r²SCAN's structures. ", "fs": 14.6, "depth_Å": -0.94, "nearest_atom": "W", "distance_Å": 1.32, "r²SCAN_force_eV_per_Å": 24.2, "the_projectile's_kinetic_energy_eV": 2.22, "potential_energy_eV": {"r²SCAN": 5.78, "r²SCAN+rVV10": 5.73, "PBEsol": 5.46, "RPBE": 6.08}, "the_methods'_spread": "0.62 eV, which is 8% of the impact's energy"}, "starting_structure": {"about": "36 atoms at and beneath the first contact, relaxed in r²SCAN. All places are in Cartesian Å, with x and y from the aim, and z from the host's top. The line of flight crosses x = y = 0 at z = 2.00.", "cell": [[0.0, 8.942, 0.0], [-8.942, -4.471, 0.0], [0.0, 0.0, 25.1]], "atoms": ["W 0.11 0.81 0.00", "W -2.10 -1.99 0.00", "W 2.37 -1.99 0.00", "W -2.10 2.48 0.00", "W 2.37 2.49 0.00", "W 0.10 -3.67 0.00", "W -4.37 0.81 0.00", "W 4.58 0.81 0.00", "W 0.12 -1.67 -1.50", "W -2.11 0.49 -1.50", "W 2.36 0.49 -1.50", "W 0.12 2.80 -1.50", "W -2.11 -3.98 -1.50", "W 2.36 -3.98 -1.50", "W -4.35 -1.67 -1.50", "W 4.59 -1.67 -1.50", "W 0.12 0.54 -3.10", "W -2.11 -1.72 -3.10", "W 2.36 -1.72 -3.10", "W -2.11 2.75 -3.10", "W 2.36 2.75 -3.10", "W 0.12 -3.93 -3.10", "W -4.35 0.55 -3.10", "W 4.59 0.55 -3.10", "W 0.12 -1.70 -4.66", "W -2.11 0.53 -4.66", "W 2.36 0.53 -4.66", "W 0.12 2.77 -4.66", "W -2.11 -3.94 -4.66", "W 2.36 -3.94 -4.66", "W -4.35 -1.70 -4.66", "W 4.60 -1.70 -4.66", "W 0.13 0.54 -6.27", "W -2.11 -1.70 -6.27", "W 2.37 -1.70 -6.27", "W -2.11 2.77 -6.27"]}, "run_times": ["r²SCAN relaxation in VASP, 3 runs (64 atoms): 2,251 to 3,655 s each on 32 vCPUs (AMD EPYC).", "single points of a free atom or molecule in VASP, in several spin states (r²SCAN) (1 atoms): 33 s on 16 vCPUs (AMD EPYC).", "a leg of a r²SCAN trajectory in VASP (65 atoms): 4,926 s on 32 vCPUs (AMD EPYC).", "single points in VASP (r²SCAN, r²SCAN+rVV10, PBEsol, RPBE), 2 runs (64 to 65 atoms): 1,292 to 1,636 s each on 32 vCPUs (AMD EPYC, Intel Xeon).", "single points of a free atom or molecule in VASP, in several spin states (r²SCAN, r²SCAN+rVV10, PBEsol, RPBE) (1 atoms): 79 s on 16 vCPUs (AMD EPYC).", "r²SCAN single point in VASP, with Bader's charges by critic2 (64 atoms): 726 s on 32 vCPUs (Intel Xeon)."]}